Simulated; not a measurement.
{"material": "amorphous Ga₀.₉Ta₀.₁O₁.₆ on 4H-SiC", "family": "amorphous insulators on GaN and silicon carbide", "design": {"channel": "4H-SiC", "host": "Ga", "guest": "Ta", "share": 0.1, "nitrogen": 0}, "what": "one periodic stack of amorphous Ga₀.₉Ta₀.₁O₁.₆ and 4H-SiC(0001), with two interfaces", "formula": "Ga38Ta4C120H24O79Si120", "method": "Quenched from the melt with the learned potential PET-MAD, and partly relaxed in r²SCAN with the channel's inner planes held. The barriers use this stack's line-up, HSE06 edges for the channel, and dielectric-dependent PBE0 edges for the vibrating glass. The channel is two mirrored halves, whose backs are capped with hydrogen and face each other across a gap.", "check_against_measurements": {"summary": "Barriers for holes were compared with 18 photoemission values from three groups, mostly of simple oxides on GaN. A change of insulator within one group's values was 0.63 eV off, against 1.03 eV for predicting no change, but among the metal oxides alone it was hardly better than predicting no change. Barriers for electrons failed the same check (1.6 eV off, no better than no change), and oxynitrides, the interface's own dipole and the other properties are unchecked.", "properties": {"barrier for holes": {"bar": "missed, with an error in a change of 0.63 eV, where 0.5 was allowed and predicting no change gives 1.03", "least_change_taken_as_resolved": "0.65 eV"}}, "failed": {"barrier for electrons": "an error in a change of 1.63 eV, against a bar of 0.50 and 1.60 for predicting no change"}}, "known_limit": "Against 12 measured cases on GaN and SiC, ten of this method's conduction edges were within about 0.8 eV, as often high as low. MgO's was about 3 eV too low, and that of an oxide of Al and Ti 1.5 eV too high. So a change in the barrier for electrons between insulators was no better than predicting none.", "caveats": ["By our own rule, a cell is partly crystallised if its cations' strongest Bragg peak is over half a perfect crystal's. Glassy ones have 0.15 to 0.4 of it, and some lie between.", "The hybrid's gaps of these glasses can miss those of real films by about 2 eV either way. Silica's is 9.9 eV against a measured 8.9 (Afanas'ev and Stesmans, 2000), and MgO's barriers on GaN are 2.3 eV for holes and 0.1 for electrons, against a measured 1.2 and 2.8 (Supardan and colleagues, 2019)."], "quench_ps": 13.8, "partly_crystallised": false, "strongest_bragg_peak_of_the_cations": 0.41, "barriers_ev": {"electrons": -0.307, "holes": 2.168}, "r2scan_gap_at_one_k_point_ev": 2.088, "largest_force_left_ev_angstrom": 0.135, "structure_from_learned_potential": {"lattice_angstrom": [[9.228, 5.328, 0.0], [-9.228, 5.328, 0.0], [0.0, 0.0, 45.091]], "sites_fractional": [["Si", 0.0027, 0.4998, 0.6084], ["Si", 0.1663, 0.8324, 0.6073], ["Si", 0.0007, 0.9985, 0.6074], ["Si", 0.1638, 0.3304, 0.6081], ["Si", 0.3335, 0.6695, 0.6094], ["Si", 0.334, 0.1682, 0.6063], ["Si", 0.5, 0.4982, 0.6076], ["Si", 0.6653, 0.834, 0.6088], ["Si", 0.4997, 0.001, 0.6075], ["Si", 0.6651, 0.3338, 0.6074], ["Si", 0.836, 0.6722, 0.6099], ["Si", 0.8304, 0.1657, 0.6083], ["C", 0.1674, 0.6664, 0.5941], ["C", 0.333, 0.0001, 0.5938], ["C", 0.1668, 0.167, 0.5934], ["C", 0.3322, 0.5008, 0.5954], ["C", 0.4987, 0.8337, 0.5941], ["C", 0.5, 0.3335, 0.5927], ["C", 0.6666, 0.6669, 0.5948], ["C", 0.8332, 0.0001, 0.5945], ["C", 0.6657, 0.1669, 0.5938], ["C", 0.8347, 0.5019, 0.5955], ["C", 0.001, 0.8333, 0.5934], ["C", 0.9983, 0.3318, 0.5941], ["Si", 0.1668, 0.6665, 0.5521], ["Si", 0.3331, 0.9998, 0.5518], ["Si", 0.1665, 0.1667, 0.5518], ["Si", 0.3331, 0.5005, 0.5526], ["Si", 0.4995, 0.8331, 0.5523], ["Si", 0.5001, 0.3335, 0.5515], ["Si", 0.6669, 0.6668, 0.5526], ["Si", 0.8332, 1.0, 0.5524], ["Si", 0.6665, 0.1666, 0.552], ["Si", 0.8337, 0.5007, 0.5528], ["Si", 0.9998, 0.833, 0.552], ["Si", 0.9995, 0.3329, 0.5522], ["C", 0.1667, 0.5, 0.5381], ["C", 0.3333, 0.8333, 0.5381], ["C", 0.1667, 1.0, 0.5381], ["C", 0.3333, 0.3333, 0.5381], ["C", 0.5, 0.6667, 0.5381], ["C", 0.5, 0.1667, 0.5381], ["C", 0.6667, 0.5, 0.5381], ["C", 0.8333, 0.8333, 0.5381], ["C", 0.6667, 1.0, 0.5381], ["C", 0.8333, 0.3333, 0.5381], ["C", 0.0, 0.6667, 0.5381], ["C", 0.0, 0.1667, 0.5381], ["Si", 0.1667, 0.5, 0.4961], ["Si", 0.3333, 0.8333, 0.4961], ["Si", 0.1667, 1.0, 0.4961], ["Si", 0.3333, 0.3333, 0.4961], ["Si", 0.5, 0.6667, 0.4961], ["Si", 0.5, 0.1667, 0.4961], ["Si", 0.6667, 0.5, 0.4961], ["Si", 0.8333, 0.8333, 0.4961], ["Si", 0.6667, 1.0, 0.4961], ["Si", 0.8333, 0.3333, 0.4961], ["Si", 0.0, 0.6667, 0.4961], ["Si", 0.0, 0.1667, 0.4961], ["C", 0.1667, 0.6667, 0.4821], ["C", 0.3333, 0.0, 0.4821], ["C", 0.1667, 0.1667, 0.4821], ["C", 0.3333, 0.5, 0.4821], ["C", 0.5, 0.8333, 0.4821], ["C", 0.5, 0.3333, 0.4821], ["C", 0.6667, 0.6667, 0.4821], ["C", 0.8333, 0.0, 0.4821], ["C", 0.6667, 0.1667, 0.4821], ["C", 0.8333, 0.5, 0.4821], ["C", 0.0, 0.8333, 0.4821], ["C", 0.0, 0.3333, 0.4821], ["Si", 0.1667, 0.6667, 0.4402], ["Si", 0.3333, 0.0, 0.4402], ["Si", 0.1667, 0.1667, 0.4402], ["Si", 0.3333, 0.5, 0.4402], ["Si", 0.5, 0.8333, 0.4402], ["Si", 0.5, 0.3333, 0.4402], ["Si", 0.6667, 0.6667, 0.4402], ["Si", 0.8333, 0.0, 0.4402], ["Si", 0.6667, 0.1667, 0.4402], ["Si", 0.8333, 0.5, 0.4402], ["Si", 0.0, 0.8333, 0.4402], ["Si", 0.0, 0.3333, 0.4402], ["C", 1.0, 0.5, 0.4264], ["C", 0.1667, 0.8333, 0.4264], ["C", 0.0, 0.0, 0.4264], ["C", 0.1667, 0.3333, 0.4264], ["C", 0.3333, 0.6667, 0.4264], ["C", 0.3333, 0.1667, 0.4264], ["C", 0.5, 0.5, 0.4264], ["C", 0.6667, 0.8333, 0.4264], ["C", 0.5, 1.0, 0.4264], ["C", 0.6667, 0.3333, 0.4264], ["C", 0.8333, 0.6667, 0.4264], ["C", 0.8333, 0.1667, 0.4264], ["Si", 1.0, 0.5, 0.3844], ["Si", 0.1667, 0.8333, 0.3844], ["Si", 0.0, 0.0, 0.3844], ["Si", 0.1667, 0.3333, 0.3844], ["Si", 0.3333, 0.6667, 0.3844], ["Si", 0.3333, 0.1667, 0.3844], ["Si", 0.5, 0.5, 0.3844], ["Si", 0.6667, 0.8333, 0.3844], ["Si", 0.5, 1.0, 0.3844], ["Si", 0.6667, 0.3333, 0.3844], ["Si", 0.8333, 0.6667, 0.3844], ["Si", 0.8333, 0.1667, 0.3844], ["C", 0.1667, 0.6667, 0.3704], ["C", 0.3333, 0.0, 0.3704], ["C", 0.1667, 0.1667, 0.3704], ["C", 0.3333, 0.5, 0.3704], ["C", 0.5, 0.8333, 0.3704], ["C", 0.5, 0.3333, 0.3704], ["C", 0.6667, 0.6667, 0.3704], ["C", 0.8333, 0.0, 0.3704], ["C", 0.6667, 0.1667, 0.3704], ["C", 0.8333, 0.5, 0.3704], ["C", 0.0, 0.8333, 0.3704], ["C", 0.0, 0.3333, 0.3704], ["H", 0.1667, 0.6667, 0.3467], ["H", 0.3333, 0.0, 0.3467], ["H", 0.1667, 0.1667, 0.3467], ["H", 0.3333, 0.5, 0.3467], ["H", 0.5, 0.8333, 0.3467], ["H", 0.5, 0.3333, 0.3467], ["H", 0.6667, 0.6667, 0.3467], ["H", 0.8333, 0.0, 0.3467], ["H", 0.6667, 0.1667, 0.3467], ["H", 0.8333, 0.5, 0.3467], ["H", 0.0, 0.8333, 0.3467], ["H", 0.0, 0.3333, 0.3467], ["Si", 0.0015, 0.5057, 0.9983], ["Si", 0.1681, 0.8368, 0.0017], ["Si", 0.0045, 0.0059, 0.0002], ["Si", 0.1735, 0.3448, 0.9983], ["Si", 0.3341, 0.6715, 0.0011], ["Si", 0.335, 0.1707, 0.0004], ["Si", 0.5039, 0.5061, 0.9998], ["Si", 0.668, 0.8364, 0.0013], ["Si", 0.5017, 0.0031, 0.0013], ["Si", 0.6661, 0.3338, 0.0005], ["Si", 0.837, 0.6728, 0.0012], ["Si", 0.8369, 0.1661, 0.9984], ["C", 0.1661, 0.6679, 0.0142], ["C", 0.3353, 0.0033, 0.0146], ["C", 0.1694, 0.174, 0.0133], ["C", 0.3384, 0.5068, 0.0143], ["C", 0.5012, 0.837, 0.0145], ["C", 0.5025, 0.3378, 0.014], ["C", 0.67, 0.6703, 0.0143], ["C", 0.836, 0.0021, 0.0142], ["C", 0.6699, 0.1694, 0.0136], ["C", 0.834, 0.5022, 0.0129], ["C", 0.0022, 0.838, 0.0147], ["C", 0.0016, 0.3382, 0.0121], ["Si", 0.1661, 0.666, 0.056], ["Si", 0.3337, 0.0006, 0.0562], ["Si", 0.167, 0.1683, 0.0554], ["Si", 0.3341, 0.5008, 0.0558], ["Si", 0.5001, 0.8339, 0.0563], ["Si", 0.5003, 0.3342, 0.0558], ["Si", 0.6671, 0.6672, 0.0561], ["Si", 0.834, 0.0006, 0.0558], ["Si", 0.6675, 0.1672, 0.0557], ["Si", 0.8335, 0.5, 0.0556], ["Si", 0.0001, 0.8343, 0.0562], ["Si", 0.0003, 0.3343, 0.0548], ["C", 0.1667, 0.5, 0.0697], ["C", 0.3333, 0.8333, 0.0697], ["C", 0.1667, 1.0, 0.0697], ["C", 0.3333, 0.3333, 0.0697], ["C", 0.5, 0.6667, 0.0697], ["C", 0.5, 0.1667, 0.0697], ["C", 0.6667, 0.5, 0.0697], ["C", 0.8333, 0.8333, 0.0697], ["C", 0.6667, 1.0, 0.0697], ["C", 0.8333, 0.3333, 0.0697], ["C", 0.0, 0.6667, 0.0697], ["C", 0.0, 0.1667, 0.0697], ["Si", 0.1667, 0.5, 0.1117], ["Si", 0.3333, 0.8333, 0.1117], ["Si", 0.1667, 1.0, 0.1117], ["Si", 0.3333, 0.3333, 0.1117], ["Si", 0.5, 0.6667, 0.1117], ["Si", 0.5, 0.1667, 0.1117], ["Si", 0.6667, 0.5, 0.1117], ["Si", 0.8333, 0.8333, 0.1117], ["Si", 0.6667, 1.0, 0.1117], ["Si", 0.8333, 0.3333, 0.1117], ["Si", 0.0, 0.6667, 0.1117], ["Si", 0.0, 0.1667, 0.1117], ["C", 0.1667, 0.6667, 0.1257], ["C", 0.3333, 0.0, 0.1257], ["C", 0.1667, 0.1667, 0.1257], ["C", 0.3333, 0.5, 0.1257], ["C", 0.5, 0.8333, 0.1257], ["C", 0.5, 0.3333, 0.1257], ["C", 0.6667, 0.6667, 0.1257], ["C", 0.8333, 0.0, 0.1257], ["C", 0.6667, 0.1667, 0.1257], ["C", 0.8333, 0.5, 0.1257], ["C", 0.0, 0.8333, 0.1257], ["C", 0.0, 0.3333, 0.1257], ["Si", 0.1667, 0.6667, 0.1675], ["Si", 0.3333, 0.0, 0.1675], ["Si", 0.1667, 0.1667, 0.1675], ["Si", 0.3333, 0.5, 0.1675], ["Si", 0.5, 0.8333, 0.1675], ["Si", 0.5, 0.3333, 0.1675], ["Si", 0.6667, 0.6667, 0.1675], ["Si", 0.8333, 0.0, 0.1675], ["Si", 0.6667, 0.1667, 0.1675], ["Si", 0.8333, 0.5, 0.1675], ["Si", 0.0, 0.8333, 0.1675], ["Si", 0.0, 0.3333, 0.1675], ["C", 1.0, 0.5, 0.1814], ["C", 0.1667, 0.8333, 0.1814], ["C", 0.0, 0.0, 0.1814], ["C", 0.1667, 0.3333, 0.1814], ["C", 0.3333, 0.6667, 0.1814], ["C", 0.3333, 0.1667, 0.1814], ["C", 0.5, 0.5, 0.1814], ["C", 0.6667, 0.8333, 0.1814], ["C", 0.5, 1.0, 0.1814], ["C", 0.6667, 0.3333, 0.1814], ["C", 0.8333, 0.6667, 0.1814], ["C", 0.8333, 0.1667, 0.1814], ["Si", 1.0, 0.5, 0.2234], ["Si", 0.1667, 0.8333, 0.2234], ["Si", 0.0, 0.0, 0.2234], ["Si", 0.1667, 0.3333, 0.2234], ["Si", 0.3333, 0.6667, 0.2234], ["Si", 0.3333, 0.1667, 0.2234], ["Si", 0.5, 0.5, 0.2234], ["Si", 0.6667, 0.8333, 0.2234], ["Si", 0.5, 1.0, 0.2234], ["Si", 0.6667, 0.3333, 0.2234], ["Si", 0.8333, 0.6667, 0.2234], ["Si", 0.8333, 0.1667, 0.2234], ["C", 0.1667, 0.6667, 0.2373], ["C", 0.3333, 0.0, 0.2373], ["C", 0.1667, 0.1667, 0.2373], ["C", 0.3333, 0.5, 0.2373], ["C", 0.5, 0.8333, 0.2373], ["C", 0.5, 0.3333, 0.2373], ["C", 0.6667, 0.6667, 0.2373], ["C", 0.8333, 0.0, 0.2373], ["C", 0.6667, 0.1667, 0.2373], ["C", 0.8333, 0.5, 0.2373], ["C", 0.0, 0.8333, 0.2373], ["C", 0.0, 0.3333, 0.2373], ["H", 0.1667, 0.6667, 0.2611], ["H", 0.3333, 0.0, 0.2611], ["H", 0.1667, 0.1667, 0.2611], ["H", 0.3333, 0.5, 0.2611], ["H", 0.5, 0.8333, 0.2611], ["H", 0.5, 0.3333, 0.2611], ["H", 0.6667, 0.6667, 0.2611], ["H", 0.8333, 0.0, 0.2611], ["H", 0.6667, 0.1667, 0.2611], ["H", 0.8333, 0.5, 0.2611], ["H", 0.0, 0.8333, 0.2611], ["H", 0.0, 0.3333, 0.2611], ["O", 0.2437, 0.3096, 0.8535], ["O", 0.024, 0.498, 0.6446], ["Ga", 0.2549, 0.94, 0.8945], ["O", 0.6123, 0.6408, 0.7465], ["O", 0.8484, 0.6934, 0.6454], ["Ga", 0.267, 0.8932, 0.8266], ["Ga", 0.4335, 0.6048, 0.7305], ["O", 0.3279, 0.2144, 0.8083], ["O", 0.5996, 0.9691, 0.697], ["O", 0.0817, 0.5139, 0.7658], ["Ga", 0.5098, 0.8461, 0.9402], ["O", 0.1177, 0.4828, 0.6955], ["O", 0.6639, 0.9833, 0.9155], ["O", 0.2102, 0.5537, 0.9083], ["Ga", 0.846, 0.4891, 0.7005], ["Ga", 0.3479, 0.4993, 0.9391], ["Ga", 0.0691, 0.3296, 0.8237], ["Ga", 0.9889, 0.8306, 0.6716], ["O", 0.8377, 0.1523, 0.963], ["O", 0.1476, 0.3109, 0.6444], ["O", 0.3346, 0.683, 0.6466], ["O", 0.6542, 0.8296, 0.9651], ["O", 0.4543, 0.05, 0.816], ["O", 0.9123, 0.6127, 0.7989], ["O", 0.4971, 0.1656, 0.6872], ["O", 0.0105, 0.1293, 0.8185], ["Ga", 0.1757, 0.6961, 0.9389], ["O", 0.0853, 0.7932, 0.914], ["Ga", 0.3569, 0.253, 0.8859], ["O", 0.3357, 0.2977, 0.6927], ["O", 0.3499, 0.7104, 0.7413], ["O", 0.7927, 0.8141, 0.808], ["Ga", 0.1668, 0.1082, 0.8331], ["O", 0.2824, 0.4255, 0.7415], ["Ga", 0.1575, 0.1568, 0.6671], ["O", 0.0131, 0.9972, 0.6434], ["O", 0.8206, 0.4018, 0.9053], ["O", 0.4972, 0.0044, 0.6444], ["O", 0.6572, 0.8393, 0.6443], ["Ta", 0.9544, 0.0617, 0.7273], ["O", 0.5624, 0.5201, 0.8112], ["Ga", 0.1014, 0.4144, 0.7333], ["O", 0.3302, 0.6846, 0.9643], ["Ga", 0.7148, 0.2001, 0.8227], ["Ga", 0.3318, 0.7128, 0.8839], ["Ga", 0.6332, 0.9435, 0.8761], ["O", 0.6752, 0.2989, 0.792], ["O", 0.9624, 0.2061, 0.9052], ["O", 0.2953, 0.3486, 0.9111], ["O", 0.4873, 0.7358, 0.7903], ["Ga", 0.3067, 0.2624, 0.7343], ["O", 0.1013, 0.9102, 0.823], ["O", 0.5115, 0.5208, 0.9635], ["Ta", 0.7248, 0.4798, 0.8753], ["Ga", 0.4952, 0.9164, 0.7911], ["O", 0.7153, 0.5544, 0.9165], ["O", 0.757, 0.3512, 0.8521], ["O", 0.9574, 0.2309, 0.742], ["Ga", 0.6215, 0.6766, 0.7881], ["O", 0.2177, 0.0695, 0.872], ["O", 0.4773, 0.0118, 0.758], ["O", 0.9098, 0.3194, 0.8059], ["O", 0.4979, 0.6739, 0.9208], ["Ga", 0.8145, 0.4863, 0.9414], ["Ga", 0.4863, 0.1553, 0.9452], ["Ga", 0.2762, 0.6246, 0.7822], ["Ga", 0.6991, 0.6899, 0.7083], ["O", 0.8717, 0.8549, 0.7031], ["O", 0.3508, 0.8359, 0.9173], ["O", 0.6627, 0.3269, 0.9627], ["O", 0.6466, 0.3266, 0.6437], ["O", 0.3358, 0.172, 0.6433], ["O", 0.8221, 0.1751, 0.6448], ["Ta", 0.5142, 0.3494, 0.672], ["Ga", 0.9899, 0.3223, 0.6689], ["O", 0.012, 0.1708, 0.6896], ["O", 0.6881, 0.0282, 0.8047], ["O", 0.4201, 0.1281, 0.9075], ["O", 0.5039, 0.0049, 0.9641], ["O", 0.4972, 0.4738, 0.6438], ["O", 0.0081, 0.0031, 0.9639], ["Ga", 0.6712, 0.6896, 0.935], ["O", 0.3176, 0.8354, 0.6913], ["O", 0.1569, 0.8301, 0.9657], ["O", 0.841, 0.6744, 0.9639], ["O", 0.8415, 0.8654, 0.9214], ["Ga", 0.5102, 0.8097, 0.6691], ["O", 0.7426, 0.1161, 0.8595], ["Ga", 0.4386, 0.9027, 0.7248], ["O", 0.245, 0.4646, 0.807], ["Ga", 0.158, 0.6566, 0.6728], ["O", 0.6711, 0.5025, 0.695], ["O", 0.8222, 0.955, 0.7574], ["O", 0.9999, 0.6678, 0.6906], ["Ga", 0.3774, 0.4036, 0.8198], ["O", 0.1297, 0.1029, 0.7427], ["Ga", 0.8431, 0.0034, 0.7967], ["Ga", 0.6596, 0.1432, 0.6734], ["O", 0.9971, 0.5299, 0.9607], ["O", 0.5275, 0.3934, 0.8697], ["O", 0.4948, 0.7789, 0.8617], ["Ga", 0.8578, 0.0501, 0.932], ["O", 0.2808, 0.783, 0.7984], ["O", 0.0415, 0.3873, 0.8611], ["O", 0.192, 0.3764, 0.9633], ["O", 0.173, 0.8305, 0.6441], ["Ga", 0.1477, 0.3545, 0.8903], ["Ga", 0.3251, 0.9946, 0.6694], ["Ga", 0.8638, 0.2829, 0.8814], ["O", 0.8302, 0.4727, 0.741], ["Ga", 0.9134, 0.7523, 0.8226], ["O", 0.4607, 0.2761, 0.7511], ["Ga", 0.9923, 0.849, 0.9412], ["Ga", 0.4709, 0.1853, 0.7835], ["O", 0.1644, 0.9979, 0.6864], ["Ta", 0.8762, 0.4501, 0.7789], ["O", 0.8361, 0.6571, 0.8575], ["O", 0.3468, 0.1711, 0.9649], ["O", 0.8207, 0.3113, 0.6896], ["O", 0.2556, 0.8204, 0.8642], ["O", 0.5238, 0.6715, 0.6944]]}, "structure_after_r2scan": {"lattice_angstrom": [[9.228, 5.328, 0.0], [-9.228, 5.328, 0.0], [0.0, 0.0, 45.091]], "sites_fractional": [["Si", 0.0016, 0.4976, 0.6081], ["Si", 0.165, 0.8304, 0.6071], ["Si", 0.9995, 0.9965, 0.6071], ["Si", 0.1623, 0.328, 0.6078], ["Si", 0.3322, 0.667, 0.609], ["Si", 0.3325, 0.166, 0.606], ["Si", 0.4991, 0.4958, 0.6074], ["Si", 0.6643, 0.8317, 0.6084], ["Si", 0.4986, 0.9985, 0.6072], ["Si", 0.6639, 0.3314, 0.607], ["Si", 0.835, 0.6699, 0.6095], ["Si", 0.8292, 0.1634, 0.6078], ["C", 0.1663, 0.6647, 0.594], ["C", 0.332, 0.9982, 0.5937], ["C", 0.1658, 0.1652, 0.5932], ["C", 0.3313, 0.4985, 0.5955], ["C", 0.4978, 0.8316, 0.5939], ["C", 0.4989, 0.3315, 0.5926], ["C", 0.6656, 0.6648, 0.5947], ["C", 0.8322, 0.9981, 0.5943], ["C", 0.6645, 0.1649, 0.5936], ["C", 0.8336, 0.4997, 0.5954], ["C", 0.0, 0.8314, 0.5932], ["C", 0.9973, 0.33, 0.5939], ["Si", 0.1667, 0.6662, 0.5521], ["Si", 0.333, 0.9995, 0.5518], ["Si", 0.1664, 0.1664, 0.5517], ["Si", 0.3329, 0.5, 0.5526], ["Si", 0.4993, 0.8327, 0.5522], ["Si", 0.4999, 0.3331, 0.5514], ["Si", 0.6666, 0.6663, 0.5525], ["Si", 0.8331, 0.9996, 0.5523], ["Si", 0.6663, 0.1662, 0.5519], ["Si", 0.8335, 0.5002, 0.5527], ["Si", 0.9998, 0.8327, 0.5519], ["Si", 0.9993, 0.3325, 0.5521], ["C", 0.1667, 0.5, 0.5381], ["C", 0.3333, 0.8333, 0.5381], ["C", 0.1667, 1.0, 0.5381], ["C", 0.3333, 0.3333, 0.5381], ["C", 0.5, 0.6667, 0.5381], ["C", 0.5, 0.1667, 0.5381], ["C", 0.6667, 0.5, 0.5381], ["C", 0.8333, 0.8333, 0.5381], ["C", 0.6667, 1.0, 0.5381], ["C", 0.8333, 0.3333, 0.5381], ["C", 0.0, 0.6667, 0.5381], ["C", 0.0, 0.1667, 0.5381], ["Si", 0.1667, 0.5, 0.4961], ["Si", 0.3333, 0.8333, 0.4961], ["Si", 0.1667, 1.0, 0.4961], ["Si", 0.3333, 0.3333, 0.4961], ["Si", 0.5, 0.6667, 0.4961], ["Si", 0.5, 0.1667, 0.4961], ["Si", 0.6667, 0.5, 0.4961], ["Si", 0.8333, 0.8333, 0.4961], ["Si", 0.6667, 1.0, 0.4961], ["Si", 0.8333, 0.3333, 0.4961], ["Si", 0.0, 0.6667, 0.4961], ["Si", 0.0, 0.1667, 0.4961], ["C", 0.1667, 0.6667, 0.4821], ["C", 0.3333, 0.0, 0.4821], ["C", 0.1667, 0.1667, 0.4821], ["C", 0.3333, 0.5, 0.4821], ["C", 0.5, 0.8333, 0.4821], ["C", 0.5, 0.3333, 0.4821], ["C", 0.6667, 0.6667, 0.4821], ["C", 0.8333, 0.0, 0.4821], ["C", 0.6667, 0.1667, 0.4821], ["C", 0.8333, 0.5, 0.4821], ["C", 0.0, 0.8333, 0.4821], ["C", 0.0, 0.3333, 0.4821], ["Si", 0.1667, 0.6667, 0.4402], ["Si", 0.3333, 0.0, 0.4402], ["Si", 0.1667, 0.1667, 0.4402], ["Si", 0.3333, 0.5, 0.4402], ["Si", 0.5, 0.8333, 0.4402], ["Si", 0.5, 0.3333, 0.4402], ["Si", 0.6667, 0.6667, 0.4402], ["Si", 0.8333, 0.0, 0.4402], ["Si", 0.6667, 0.1667, 0.4402], ["Si", 0.8333, 0.5, 0.4402], ["Si", 0.0, 0.8333, 0.4402], ["Si", 0.0, 0.3333, 0.4402], ["C", 1.0, 0.5, 0.4264], ["C", 0.1667, 0.8333, 0.4264], ["C", 0.0, 0.0, 0.4264], ["C", 0.1667, 0.3333, 0.4264], ["C", 0.3333, 0.6667, 0.4264], ["C", 0.3333, 0.1667, 0.4264], ["C", 0.5, 0.5, 0.4264], ["C", 0.6667, 0.8333, 0.4264], ["C", 0.5, 1.0, 0.4264], ["C", 0.6667, 0.3333, 0.4264], ["C", 0.8333, 0.6667, 0.4264], ["C", 0.8333, 0.1667, 0.4264], ["Si", 1.0, 0.5, 0.3844], ["Si", 0.1667, 0.8333, 0.3844], ["Si", 0.0, 0.0, 0.3844], ["Si", 0.1667, 0.3333, 0.3844], ["Si", 0.3333, 0.6667, 0.3844], ["Si", 0.3333, 0.1667, 0.3844], ["Si", 0.5, 0.5, 0.3844], ["Si", 0.6667, 0.8333, 0.3844], ["Si", 0.5, 1.0, 0.3844], ["Si", 0.6667, 0.3333, 0.3844], ["Si", 0.8333, 0.6667, 0.3844], ["Si", 0.8333, 0.1667, 0.3844], ["C", 0.1667, 0.6667, 0.3704], ["C", 0.3333, 0.0, 0.3704], ["C", 0.1667, 0.1667, 0.3704], ["C", 0.3333, 0.5, 0.3704], ["C", 0.5, 0.8333, 0.3704], ["C", 0.5, 0.3333, 0.3704], ["C", 0.6667, 0.6667, 0.3704], ["C", 0.8333, 0.0, 0.3704], ["C", 0.6667, 0.1667, 0.3704], ["C", 0.8333, 0.5, 0.3704], ["C", 0.0, 0.8333, 0.3704], ["C", 0.0, 0.3333, 0.3704], ["H", 0.1667, 0.6667, 0.3467], ["H", 0.3333, 0.0, 0.3467], ["H", 0.1667, 0.1667, 0.3467], ["H", 0.3333, 0.5, 0.3467], ["H", 0.5, 0.8333, 0.3467], ["H", 0.5, 0.3333, 0.3467], ["H", 0.6667, 0.6667, 0.3467], ["H", 0.8333, 0.0, 0.3467], ["H", 0.6667, 0.1667, 0.3467], ["H", 0.8333, 0.5, 0.3467], ["H", 0.0, 0.8333, 0.3467], ["H", 0.0, 0.3333, 0.3467], ["Si", 0.0001, 0.5034, 0.9986], ["Si", 0.1667, 0.8362, 0.0022], ["Si", 0.002, 0.0035, 0.9999], ["Si", 0.1722, 0.3418, 0.9979], ["Si", 0.3325, 0.669, 0.0012], ["Si", 0.3337, 0.1682, 0.0001], ["Si", 0.5021, 0.5026, 0.9996], ["Si", 0.6662, 0.8334, 0.0013], ["Si", 0.5002, 1.0, 0.0012], ["Si", 0.6643, 0.3307, 0.0003], ["Si", 0.8345, 0.6698, 0.001], ["Si", 0.8347, 0.1634, 0.9981], ["C", 0.1649, 0.6666, 0.0142], ["C", 0.3346, 0.0018, 0.0147], ["C", 0.1679, 0.1714, 0.0129], ["C", 0.3368, 0.5041, 0.014], ["C", 0.5, 0.8344, 0.0146], ["C", 0.501, 0.3353, 0.0138], ["C", 0.668, 0.6675, 0.0142], ["C", 0.8342, 0.9999, 0.0141], ["C", 0.6685, 0.167, 0.0134], ["C", 0.8324, 0.4999, 0.0128], ["C", 1.0, 0.836, 0.0146], ["C", 0.0004, 0.3357, 0.0117], ["Si", 0.1659, 0.6657, 0.056], ["Si", 0.3336, 0.0004, 0.0562], ["Si", 0.1668, 0.1678, 0.0552], ["Si", 0.3339, 0.5004, 0.0557], ["Si", 0.4999, 0.8335, 0.0562], ["Si", 0.5, 0.3337, 0.0557], ["Si", 0.6668, 0.6666, 0.056], ["Si", 0.8337, 0.0001, 0.0557], ["Si", 0.6672, 0.1667, 0.0556], ["Si", 0.833, 0.4994, 0.0556], ["Si", 0.9996, 0.834, 0.0562], ["Si", 0.0001, 0.3338, 0.0547], ["C", 0.1667, 0.5, 0.0697], ["C", 0.3333, 0.8333, 0.0697], ["C", 0.1667, 1.0, 0.0697], ["C", 0.3333, 0.3333, 0.0697], ["C", 0.5, 0.6667, 0.0697], ["C", 0.5, 0.1667, 0.0697], ["C", 0.6667, 0.5, 0.0697], ["C", 0.8333, 0.8333, 0.0697], ["C", 0.6667, 1.0, 0.0697], ["C", 0.8333, 0.3333, 0.0697], ["C", 0.0, 0.6667, 0.0697], ["C", 0.0, 0.1667, 0.0697], ["Si", 0.1667, 0.5, 0.1117], ["Si", 0.3333, 0.8333, 0.1117], ["Si", 0.1667, 1.0, 0.1117], ["Si", 0.3333, 0.3333, 0.1117], ["Si", 0.5, 0.6667, 0.1117], ["Si", 0.5, 0.1667, 0.1117], ["Si", 0.6667, 0.5, 0.1117], ["Si", 0.8333, 0.8333, 0.1117], ["Si", 0.6667, 1.0, 0.1117], ["Si", 0.8333, 0.3333, 0.1117], ["Si", 0.0, 0.6667, 0.1117], ["Si", 0.0, 0.1667, 0.1117], ["C", 0.1667, 0.6667, 0.1257], ["C", 0.3333, 0.0, 0.1257], ["C", 0.1667, 0.1667, 0.1257], ["C", 0.3333, 0.5, 0.1257], ["C", 0.5, 0.8333, 0.1257], ["C", 0.5, 0.3333, 0.1257], ["C", 0.6667, 0.6667, 0.1257], ["C", 0.8333, 0.0, 0.1257], ["C", 0.6667, 0.1667, 0.1257], ["C", 0.8333, 0.5, 0.1257], ["C", 0.0, 0.8333, 0.1257], ["C", 0.0, 0.3333, 0.1257], ["Si", 0.1667, 0.6667, 0.1675], ["Si", 0.3333, 0.0, 0.1675], ["Si", 0.1667, 0.1667, 0.1675], ["Si", 0.3333, 0.5, 0.1675], ["Si", 0.5, 0.8333, 0.1675], ["Si", 0.5, 0.3333, 0.1675], ["Si", 0.6667, 0.6667, 0.1675], ["Si", 0.8333, 0.0, 0.1675], ["Si", 0.6667, 0.1667, 0.1675], ["Si", 0.8333, 0.5, 0.1675], ["Si", 0.0, 0.8333, 0.1675], ["Si", 0.0, 0.3333, 0.1675], ["C", 1.0, 0.5, 0.1814], ["C", 0.1667, 0.8333, 0.1814], ["C", 0.0, 0.0, 0.1814], ["C", 0.1667, 0.3333, 0.1814], ["C", 0.3333, 0.6667, 0.1814], ["C", 0.3333, 0.1667, 0.1814], ["C", 0.5, 0.5, 0.1814], ["C", 0.6667, 0.8333, 0.1814], ["C", 0.5, 1.0, 0.1814], ["C", 0.6667, 0.3333, 0.1814], ["C", 0.8333, 0.6667, 0.1814], ["C", 0.8333, 0.1667, 0.1814], ["Si", 1.0, 0.5, 0.2234], ["Si", 0.1667, 0.8333, 0.2234], ["Si", 0.0, 0.0, 0.2234], ["Si", 0.1667, 0.3333, 0.2234], ["Si", 0.3333, 0.6667, 0.2234], ["Si", 0.3333, 0.1667, 0.2234], ["Si", 0.5, 0.5, 0.2234], ["Si", 0.6667, 0.8333, 0.2234], ["Si", 0.5, 1.0, 0.2234], ["Si", 0.6667, 0.3333, 0.2234], ["Si", 0.8333, 0.6667, 0.2234], ["Si", 0.8333, 0.1667, 0.2234], ["C", 0.1667, 0.6667, 0.2373], ["C", 0.3333, 0.0, 0.2373], ["C", 0.1667, 0.1667, 0.2373], ["C", 0.3333, 0.5, 0.2373], ["C", 0.5, 0.8333, 0.2373], ["C", 0.5, 0.3333, 0.2373], ["C", 0.6667, 0.6667, 0.2373], ["C", 0.8333, 0.0, 0.2373], ["C", 0.6667, 0.1667, 0.2373], ["C", 0.8333, 0.5, 0.2373], ["C", 0.0, 0.8333, 0.2373], ["C", 0.0, 0.3333, 0.2373], ["H", 0.1667, 0.6667, 0.2611], ["H", 0.3333, 0.0, 0.2611], ["H", 0.1667, 0.1667, 0.2611], ["H", 0.3333, 0.5, 0.2611], ["H", 0.5, 0.8333, 0.2611], ["H", 0.5, 0.3333, 0.2611], ["H", 0.6667, 0.6667, 0.2611], ["H", 0.8333, 0.0, 0.2611], ["H", 0.6667, 0.1667, 0.2611], ["H", 0.8333, 0.5, 0.2611], ["H", 0.0, 0.8333, 0.2611], ["H", 0.0, 0.3333, 0.2611], ["O", 0.2417, 0.2836, 0.8528], ["O", 0.0238, 0.4946, 0.6443], ["Ga", 0.2515, 0.919, 0.8943], ["O", 0.6093, 0.6247, 0.7449], ["O", 0.8477, 0.6896, 0.645], ["Ga", 0.2614, 0.8667, 0.8272], ["Ga", 0.4314, 0.5933, 0.7294], ["O", 0.3223, 0.1864, 0.8071], ["O", 0.5954, 0.9618, 0.6967], ["O", 0.0793, 0.4954, 0.7658], ["Ga", 0.5054, 0.8344, 0.9408], ["O", 0.115, 0.4753, 0.6951], ["O", 0.6582, 0.9711, 0.9158], ["O", 0.2165, 0.5252, 0.9063], ["Ga", 0.8454, 0.4827, 0.7004], ["Ga", 0.3434, 0.4825, 0.9371], ["Ga", 0.0644, 0.303, 0.8227], ["Ga", 0.9895, 0.8261, 0.6707], ["O", 0.8324, 0.1466, 0.9626], ["O", 0.1444, 0.3061, 0.6442], ["O", 0.3327, 0.6801, 0.6463], ["O", 0.6511, 0.8224, 0.965], ["O", 0.4475, 0.023, 0.8167], ["O", 0.9056, 0.5829, 0.7991], ["O", 0.4951, 0.1602, 0.6866], ["O", 0.006, 0.1023, 0.8176], ["Ga", 0.1732, 0.6981, 0.9416], ["O", 0.08, 0.7805, 0.9148], ["Ga", 0.3532, 0.2303, 0.8851], ["O", 0.3341, 0.2923, 0.6926], ["O", 0.3473, 0.6973, 0.7408], ["O", 0.7917, 0.7889, 0.8048], ["Ga", 0.1621, 0.081, 0.8321], ["O", 0.2804, 0.4137, 0.7407], ["Ga", 0.1564, 0.1523, 0.6666], ["O", 0.013, 0.9939, 0.6431], ["O", 0.8218, 0.3882, 0.9049], ["O", 0.4954, 0.9993, 0.6442], ["O", 0.6561, 0.8352, 0.644], ["Ta", 0.9494, 0.0521, 0.7265], ["O", 0.5573, 0.4931, 0.8093], ["Ga", 0.099, 0.4018, 0.7324], ["O", 0.3269, 0.6829, 0.9644], ["Ga", 0.7114, 0.1769, 0.8225], ["Ga", 0.3294, 0.6911, 0.8841], ["Ga", 0.631, 0.9268, 0.8767], ["O", 0.6686, 0.2701, 0.7912], ["O", 0.9595, 0.1881, 0.905], ["O", 0.2921, 0.3231, 0.911], ["O", 0.4824, 0.7093, 0.7893], ["Ga", 0.3036, 0.249, 0.734], ["O", 0.0962, 0.8834, 0.822], ["O", 0.5099, 0.5131, 0.963], ["Ta", 0.7219, 0.4614, 0.8751], ["Ga", 0.4887, 0.8898, 0.7921], ["O", 0.7134, 0.5401, 0.9161], ["O", 0.7571, 0.3334, 0.8519], ["O", 0.9498, 0.2208, 0.741], ["Ga", 0.6171, 0.6507, 0.7866], ["O", 0.2168, 0.0453, 0.8709], ["O", 0.4696, 0.9897, 0.7593], ["O", 0.9043, 0.2909, 0.805], ["O", 0.4962, 0.6626, 0.9207], ["Ga", 0.8137, 0.4743, 0.9407], ["Ga", 0.483, 0.1469, 0.9454], ["Ga", 0.2722, 0.599, 0.7821], ["Ga", 0.698, 0.6831, 0.707], ["O", 0.8692, 0.8495, 0.7019], ["O", 0.3429, 0.8159, 0.917], ["O", 0.6611, 0.3209, 0.9625], ["O", 0.6429, 0.3202, 0.6434], ["O", 0.3339, 0.1692, 0.6431], ["O", 0.8202, 0.1707, 0.6443], ["Ta", 0.5121, 0.3445, 0.6715], ["Ga", 0.9874, 0.3165, 0.6682], ["O", 0.0093, 0.164, 0.6893], ["O", 0.6818, 0.0015, 0.8052], ["O", 0.4167, 0.1098, 0.9075], ["O", 0.4995, 0.9968, 0.964], ["O", 0.4962, 0.4698, 0.6436], ["O", 0.001, 0.998, 0.9633], ["Ga", 0.6684, 0.6758, 0.9357], ["O", 0.3135, 0.8283, 0.6913], ["O", 0.1548, 0.8327, 0.9661], ["O", 0.8363, 0.6701, 0.9636], ["O", 0.8358, 0.853, 0.921], ["Ga", 0.5088, 0.8043, 0.6684], ["O", 0.742, 0.0971, 0.8595], ["Ga", 0.4346, 0.8888, 0.7248], ["O", 0.2403, 0.4351, 0.8057], ["Ga", 0.156, 0.6501, 0.6725], ["O", 0.6713, 0.4966, 0.6945], ["O", 0.8132, 0.9436, 0.7559], ["O", 0.9981, 0.6616, 0.6903], ["Ga", 0.3734, 0.3754, 0.8187], ["O", 0.1235, 0.0925, 0.7421], ["Ga", 0.8373, 0.9794, 0.7958], ["Ga", 0.6567, 0.1378, 0.6728], ["O", 0.9972, 0.5284, 0.9606], ["O", 0.5248, 0.3711, 0.8691], ["O", 0.4922, 0.7657, 0.8616], ["Ga", 0.853, 0.038, 0.933], ["O", 0.2776, 0.7553, 0.7996], ["O", 0.0393, 0.362, 0.8601], ["O", 0.191, 0.372, 0.9627], ["O", 0.1708, 0.8277, 0.644], ["Ga", 0.1458, 0.3311, 0.8895], ["Ga", 0.3237, 0.9888, 0.6694], ["Ga", 0.8629, 0.2669, 0.881], ["O", 0.828, 0.4558, 0.7407], ["Ga", 0.9083, 0.7265, 0.8214], ["O", 0.4529, 0.2504, 0.7504], ["Ga", 0.9873, 0.842, 0.9414], ["Ga", 0.4645, 0.1556, 0.7824], ["O", 0.1634, 0.9933, 0.6861], ["Ta", 0.8699, 0.4231, 0.7781], ["O", 0.829, 0.6378, 0.8567], ["O", 0.3453, 0.1666, 0.9644], ["O", 0.8184, 0.3054, 0.6889], ["O", 0.2458, 0.7923, 0.8647], ["O", 0.5226, 0.6657, 0.6936]]}, "definitions": "The barrier for holes is the channel's valence edge less the insulator's, and that for electrons is the insulator's conduction edge less the channel's. By our own rule, the glass's valence edge passes over one filled level for every 20 anions, which in oxides usually puts it 0.2 to 0.7 eV under the highest, and with nitrogen can put it further. Its conduction edge passes over up to as many empty levels that are spread over fewer than ten atoms.", "run_times": ["r²SCAN and HSE06 on the channel's crystal (8 atoms): 8 s on 16 vCPUs (Intel Xeon).", "melt, quench and vibrations of the glass with PET-MAD, 6 runs (120 atoms): 2,611 to 5,065 s each on 4 vCPUs (AMD EPYC).", "r²SCAN relaxation of the glass in the DFT code, 6 runs (120 atoms): 136 to 478 s each on 16 vCPUs (AMD EPYC, Intel Xeon).", "levels of the glass in the DFT code, once with HSE06 and twice with dielectric-dependent PBE0, 6 runs (120 atoms): 366 to 683 s each on 16 vCPUs (AMD EPYC).", "melt and quench of the insulator on the channel with PET-MAD, 10 runs (289 atoms): 728 to 1,948 s each on 16 vCPUs (AMD EPYC, Intel Xeon).", "r²SCAN relaxation of the stack in the DFT code, 10 runs (385 atoms): 192 to 525 s each on 16 vCPUs (AMD EPYC, Intel Xeon)."]}